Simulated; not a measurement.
{"formula": "Sr3CrO5", "space_group": "I4/mcm", "property": "lattice thermal conductivity", "of": {"temperature_K": 300}, "method": {"name": "harmonic phonons by finite displacements in r²SCAN+U", "program": "Our DFT code for the forces and phonopy 4.13 for the interpolation, with our own scripts for the force constants and sums", "known_error": "In our tests of r²SCAN, 11 of 136 crystals with a measured structure had an imaginary mode, and in 7 crystals whose lowest mode was at 20i to 73i cm⁻¹, VASP's lay within 9 cm⁻¹ of it."}, "notes": ["Wavevectors q are in the reciprocal axes of the conventional cell.", "The remaining notes are on the crystal's structure and ground state.", "In our tests on oxides, the gap in r²SCAN with a U missed measured ones by 0.5 eV on average, and was about as often too wide as too narrow.", "r²SCAN+U can choose the wrong magnetic order, or give one to a crystal that really has none."], "caution": "The crystal's structure or ground state is in some doubt; see the notes after the results.", "values": {"conductivity_W_per_m_K": null}, "structure": {"cell": {"a": 6.862, "c": 11.295}, "sites": [["Sr", "4a", 0, 0, 0.25], ["Sr", "8h", 0.1786, 0.6786, 0], ["Cr", "4b", 0, 0.5, 0.25], ["O", "4c", 0, 0, 0], ["O", "16l", 0.1416, 0.6416, 0.3474]], "relaxed_in": "r²SCAN+U (U = 1 eV on Cr)", "starting_structure": "a guess, made by putting other elements into another crystal's structure, and relaxing or resizing it with learned potentials"}, "ground_state": {"method": "r²SCAN+U", "program": "our DFT code", "energy_above_hull_meV_per_atom": 30, "magnetic_order": "antiferromagnetic", "kind_of_order_is_decided_in_this_method": false}, "notes_on_the_results": {"notes": ["No conductivity was calculated, since the Boltzmann equation needs every phonon to be real.", "There are imaginary modes at 4 of the 4 wavevectors that were calculated. The lowest calculated mode is 120i cm⁻¹ at the zone-boundary point q = (0, 0, 1). It has 96% of its kinetic energy on O. O moves furthest. So the crystal would distort at 0 K, unless zero-point motion prevents it. Heat can make such a structure stable, which harmonic phonons can't show.", "The remaining notes are on the crystal's structure and ground state.", "The magnetic order is undecided, since the lowest states are too close to rank with confidence.", "The gap depends on the order: in r²SCAN+U and on the same k-points, another state, with a net moment of 2.0 μB per formula unit, has a gap that is 0.34 eV narrower."]}, "run_times": {"this_property": ["Our DFT code, r²SCAN+U single point (18 atoms, 128 k-points, spin-polarised): 93 s on 4 vCPUs (Intel Xeon).", "Our DFT code, r²SCAN+U single point, 41 runs (spin-polarised): from 32 s (18 atoms, 128 k-points) to 4.0 min (36 atoms, 64 k-points) on 16 vCPUs, summing to 73 min.", "Our DFT code, PBEsol+U single point, 5 runs (18 atoms, spin-polarised): from 17 s (32 k-points) to 84 s (144 k-points) on 4 vCPUs (Intel Xeon), summing to 2.9 min.", "Our DFT code, PBEsol+U search for the lowest filling of the orbitals, 2 runs (18 atoms, 16 k-points, spin-polarised, light settings): 12 to 15 s each on 4 vCPUs (Intel Xeon).", "Our DFT code, PBEsol+U relaxation (18 atoms, 32 k-points, spin-polarised, 5 steps): 36 s on 4 vCPUs (Intel Xeon).", "Our DFT code, PBEsol+U single point with band energies (18 atoms, 144 k-points, bands at 42 k-points, spin-polarised): 12 s on 16 vCPUs (AMD EPYC).", "Our DFT code, PBEsol+U single point with band energies (18 atoms, 144 k-points, bands at 16 k-points, spin-polarised): 65 s on 4 vCPUs (Intel Xeon).", "Our DFT code, PBEsol+U DFPT permittivity and Born charges with their ground state (18 atoms, 75 k-points, further k-points of its own for the field's response, spin-polarised): 38 s on 16 vCPUs (AMD EPYC).", "phonopy, phonon spectrum and thermal properties from given force constants (18 atoms): 3 s on 4 vCPUs (AMD EPYC).", "phonopy, phonon density of states from given force constants (18 atoms): 2 s on 4 vCPUs (AMD EPYC).", "Together these used 20 vCPU-hours."]}}